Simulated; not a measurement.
{"formula": "CaB6", "space_group": "Pm-3m", "property": "relaxed structure and ground state", "method": {"name": "r²SCAN+D4", "program": "dft", "in_general": "The crystal is relaxed with density functional theory in a plane-wave PAW code, using r²SCAN+D4, with spin. That is r²SCAN, a meta-GGA functional, with the D4 correction for dispersion forces. DFT starts from a learned potential's guess (PET-MAD or PET-OMat) where that lies near the starting structure, and from the starting structure too where the guess goes far. A few collinear magnetic orders are tried wherever a moment survives, and the relaxation keeps the starting symmetry unless such an order lowers it. All this is at 0 K, for perfectly ordered crystals, without zero-point energy, spin–orbit coupling or a Hubbard U. D4 adds an attraction between pairs of atoms, whose strength goes by their elements, their numbers of neighbours and their estimated charges, and a term for triples. For many elements the pairs' strength can change abruptly with the number of neighbours, which put steps of up to 40 meV per atom in the energies of their measured crystals as we scaled the cells. Such steps turned up with Be, Na, Mg, K, Ca, Cr, Mn, Fe, Co, Ni, Rb, Sr, Tc, Ru, Pd, In, Sn, Cs, Ba, Eu, Re, Os, Tl and Pb, though seldom with some of them. Smaller ones, of up to about 7 meV per atom, also turned up with some of the other elements, most often Mo and W."}, "notes": ["The dispersion term of r²SCAN+D4 can change abruptly with an atom's number of neighbours. As we scaled measured crystals' cells, this put steps of up to 25 meV per atom in the energies of some with Ca. We didn't check this crystal or its elements' references for such a step. One could make its cell and energy wrong."], "values": {"volume_Å3_per_atom": 10.03, "density_g_per_cm3": 2.48, "formation_energy_eV_per_atom": -0.472, "band_gap_eV": 0.0, "magnetic_order": "none"}, "structure": {"cell": {"a": 4.125}, "sites": [["Ca", "1a", 0, 0, 0], ["B", "6f", 0.2018, 0.5, 0.5]], "relaxed_in": "r²SCAN+D4", "starting_structure": "a measured one from the Crystallography Open Database", "before_relaxation": {"space_group": "Pm-3m", "cell": {"a": 4.15}, "sites": [["Ca", "1a", 0, 0, 0], ["B", "6f", 0.2, 0.5, 0.5]]}}, "measured": ["Measured at an unlisted temperature: a = 4.150 Å (Zeitschrift für Physikalische Chemie, Abteilung B: Chemie der Elementarprozesse, Aufbau der Materie 19, 314, 1932; COD 1010302). Cells that old were often given in kX units, and so may be 0.2% too short. The relaxed volume is 1.8% smaller. In the measured cell, the relaxed fractional coordinates put every atom within 0.01 Å of its measured place."], "notes_on_the_results": {"notes": ["Relaxed CaB₆: space group Pm-3m, 7 atoms in the primitive cell, 10.03 Å³ per atom, 2.48 g/cm³", "Neighbours: Ca has 24 B at 3.03 Å. B has 5 B (1 at 1.66 and 4 at 1.74 Å) and 4 Ca at 3.03 Å.", "Formation energy: −0.472 eV per atom, from fcc Ca (space group Fm-3m) and α-rhombohedral B (space group R-3m).", "Magnetism: no moments survive from a start with parallel spins.", "Band gap (r²SCAN+D4): none, or under 0.05 eV, as the valence and conduction bands touch or nearly do. The density of states at the Fermi level, averaged over about 0.1 eV, is under 0.02 per eV per atom."]}, "run_times": {"this_calculation": ["r²SCAN+D4 single point, 4 runs (7 atoms): from 2 s (500 k-points, spin-polarised, light settings) to 5 s (1,372 k-points) on 4 vCPUs, summing to 14 s.", "r²SCAN+D4 relaxation (7 atoms, 9×9×9 k-mesh, 4 steps): 5 s on 4 vCPUs (Intel Xeon).", "r²SCAN+D4 single point with band energies, 4 runs (7 atoms, 686 k-points): from 3 s (bands at 119 k-points) to 9 s (bands at 346 k-points) on 4 vCPUs, summing to 20 s.", "Together these used 2.6 vCPU-minutes."]}}